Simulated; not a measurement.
{"subject": "Diffusion of one Co adatom at a B step (with a triangular microfacet) of Mg(0001)", "series": ["Adatoms at a B step (with a triangular microfacet) of Mg(0001), in which the adatom changes", "Co adatoms at a B step (with a triangular microfacet) of metals' close-packed faces, in which the substrate's metal changes"], "substrate": "The cell has Mg₁₀₈ and one adatom, in 9.53 × 22.60 Å at 90°, and is 26.6 Å high. It was cut from the hcp crystal (a = 3.177 Å in r²SCAN+rVV10, and r²SCAN+rVV10's c/a of 1.618), with close-packed rows along x, and its lowest 54 atoms are held. The slab is the vicinal (1 0 -1 8) face, whose straight steps have no kinks and lie only four or five rows apart. The clean slab was relaxed in each semilocal method, also from one random shake, which found nothing lower by over 0.02 eV. No other reconstruction was tried, whatever the real face does.", "method": {"r²SCAN+rVV10": "Plane-wave PAW in the DFT code, with a cutoff of 510 eV (the middle of a smooth one), 4 × 2 k-points shifted off Γ, Gaussian smearing of 0.15 eV extrapolated to zero, and a dipole correction. Spin is collinear, with a free moment. Each site and saddle is converged to 0.03 eV/Å on DFT's own forces, and each saddle's DFT curvature along its path is negative or nearly zero, unless a doubt says otherwise. Forces had an SCF tolerance of 1e-6 eV an atom, which is looser than the default. Each energy had the default, and the program's search for lower electronic states.", "PBEsol": "Converged in the same way at its own lattice constant (-0.0%), with a cutoff of 420 eV. r²SCAN+rVV10's points didn't give its barriers, so it had a search of its own, from those paths.", "RPBE": "Converged in the same way at its own lattice constant (+1.7%), with a cutoff of 420 eV. r²SCAN+rVV10's points didn't give its barriers, so it had a search of its own, from those paths.", "search": "The learned potential PET-OMat-S v1.0.0, corrected to this case's 88 r²SCAN+rVV10 points, proposed the structures. From 23 unlike places it found 9 sites and traced 7 paths between sites, and 1 exchange with one surface atom, of which DFT followed the lowest if it came within about 0.6 eV of the hops. Every energy here is DFT's, but which sites a saddle joins, and the stability of each point in other directions, rest on that corrected potential.", "left_out": "The energies have no zero-point or thermal part, and no spin–orbit coupling. The cell is neutral, and the surface has no defects but those named."}, "known_errors": ["Against 5 measured barriers along steps, r²SCAN+rVV10's median error is 35% (0.27 eV), and against 10 measured Ehrlich–Schwoebel barriers it is 0.15 eV (120% of their mean size), with 0.68 eV the worst. PBEsol's are 39% and 136%, and RPBE's 30% and 98%. Always guessing the median measured value would err by 18% and 0.05 eV (44%), so both miss our marks. It was noticed afterwards that one measured descent probably counts from a trap at the step's brink. Counted so, r²SCAN+rVV10's median error falls to 0.10 eV (85%), which still misses. Real steps have kinks, at which descent can be easier. On flat faces, mostly of metals, r²SCAN+rVV10's barriers have a median error of 26% against 87 measurements, which misses our mark of 20%.", "Against 26 measured adsorption energies of metal atoms, nearly all on metals, r²SCAN+rVV10's median error is 26% (0.53 eV; always guessing the measured median gives 15%), and it binds too strongly in 21. That misses our mark of 10%.", "A harder search from other starts, begun on another potential, was made for 7 random cases of this sort (1 slower one had not ended, and may do worse). It changed none of 27 barriers by over 0.03 eV, and 1 more had a value in only one of the searches. Rearranged structures are only met by chance, and it met one over 0.1 eV below the usual search's lowest in none of those cases.", "In 4 random cases at steps, one more layer with a finer k-mesh and more vacuum changed barriers by a mean of 0.02 eV (4% of their mean size) and at most 0.05 eV, and adsorption energies by a mean of 0.01 eV (1% or less of their mean size) and at most 0.01 eV. It changed one case's Ehrlich–Schwoebel barriers by more, from +0.09 to -0.06 eV by a hop, and from -0.07 to -0.16 by exchange. Wider terraces weren't tried. "], "meanings": "An adsorption energy is from the clean slab and the free atom, and is negative where the atom binds. The terrace's hop runs along the step, between the first and second rows behind the edge's own. A barrier for descending counts from the lowest site at the brink, or from the terrace's if the brink has none. An Ehrlich–Schwoebel barrier is the descent's saddle less that of the terrace's hop. In an exchange the adatom takes the place of an atom of the edge, and pushes it out to the step's foot. Exchange on the terrace and along the foot isn't covered, though on some (100) faces it is the terrace's easier move. Here the descents count from the brink in RPBE, but from the terrace in r²SCAN+rVV10 and PBEsol, so those barriers aren't like for like.", "doubts": ["Some of these results are doubtful; see the notes after them."], "energies_eV": {"barrier for hopping on the terrace": {"r²SCAN+rVV10": 0.01, "PBEsol": 0.076, "RPBE": 0.024}, "barrier for hopping along the step's foot": {"r²SCAN+rVV10": 0.258, "PBEsol": 0.291, "RPBE": 0.242}, "barrier for descending by a hop": {"r²SCAN+rVV10": 0.404, "PBEsol": 0.61, "RPBE": 0.412}, "Ehrlich–Schwoebel barrier, by a hop": {"r²SCAN+rVV10": 0.394, "PBEsol": 0.534, "RPBE": 0.287}, "barrier for descending by exchange": {"r²SCAN+rVV10": 0.019, "RPBE": 0.0}, "Ehrlich–Schwoebel barrier, by exchange": {"r²SCAN+rVV10": 0.009, "RPBE": -0.125}, "energy at the step's foot, from the terrace": {"r²SCAN+rVV10": -0.846, "PBEsol": -1.007, "RPBE": -0.773}, "adsorption energy at the step's foot": {"r²SCAN+rVV10": -3.291, "PBEsol": -3.87, "RPBE": -2.831}, "adsorption energy in the rearranged structure": {"r²SCAN+rVV10": -3.689}}, "not_found": ["The barrier for descending by exchange isn't given in PBEsol. Its saddle lies 0.04 eV above the lowest site, but it begins at another site, and in PBEsol the lowest way to there that was traced takes about 0.09 eV."], "agreement_between_methods": ["The barrier for hopping along the step's foot spans 0.049 eV among these 3 methods, or 19% of their mean size.", "The adsorption energy at the step's foot spans 1.039 eV among these 3 methods, or 31% of their mean size.", "Of descent by a hop and descent by exchange, descent by exchange is lower in r²SCAN+rVV10 and RPBE."], "rates_per_second": {"about": "At 25, 100, 250 and 400 °C, for crossing one copy of that saddle from the site that its barrier counts from, by transition-state theory with no tunnelling or recrossing. Every method takes r²SCAN+rVV10's prefactors, which treat the adatom alone, on a held slab, as a quantum harmonic oscillator. The prefactors haven't been checked against measurements, and an error of 0.1 eV in a barrier changes a rate 49-fold at 25 °C and 5.6-fold at 400 °C.", "hopping on the terrace": {"prefactor": "2.3e12, 2.3e12, 2.3e12, 2.3e12 (from vibrations of 2.7, 2.8 and 4.2 THz at the site, and 3.5 and 4.1 THz across the saddle)", "note": "The barrier is under 3 kT from 25 °C in r²SCAN+rVV10, PBEsol and RPBE. The motion is then no longer by separate hops, and the rate is only a scale.", "r²SCAN+rVV10": "1.5e12, 1.7e12, 1.8e12, 1.9e12", "PBEsol": "1.2e11, 2.1e11, 4.2e11, 6.1e11", "RPBE": "8.9e11, 1.1e12, 1.3e12, 1.5e12", "fastest_over_slowest": "13, 7.8, 4.3, 3.1"}, "hopping along the step's foot": {"prefactor": "1.7e12, 1.7e12, 1.7e12, 1.7e12 (from vibrations of 1.9, 3.7 and 4.0 THz at the site, and 3.7 and 4.5 THz across the saddle)", "r²SCAN+rVV10": "7.5e7, 5.7e8, 5.7e9, 2.0e10", "PBEsol": "2.1e7, 2.0e8, 2.7e9, 1.1e10", "RPBE": "1.4e8, 9.3e8, 8.1e9, 2.7e10", "fastest_over_slowest": "6.7, 4.6, 3, 2.3"}, "descending by a hop": {"prefactor": "2.7e12, 2.7e12, 2.7e12, 2.7e12 (from vibrations of 2.7, 2.8 and 4.2 THz at the site, and 3.1 and 3.9 THz across the saddle)", "r²SCAN+rVV10": "4.0e5, 9.4e6, 3.4e8, 2.5e9", "PBEsol": "1.3e2, 1.6e4, 3.6e6, 7.3e7", "RPBE": "2.9e5, 7.3e6, 2.9e8, 2.2e9", "fastest_over_slowest": "3.0e3, 6.1e2, 96, 35"}, "descending by exchange": {"prefactor": "2.3e12, 2.3e12, 2.3e12, 2.3e12 (assumed to be that for hopping on the terrace, so these rates may be tenfold off or more)", "note": "The barrier is under 3 kT from 25 °C in r²SCAN+rVV10 and RPBE. The motion is then no longer by separate hops, and the rate is only a scale.", "r²SCAN+rVV10": "1.1e12, 1.2e12, 1.5e12, 1.6e12", "RPBE": "2.3e12, 2.3e12, 2.3e12, 2.3e12", "fastest_over_slowest": "2.1, 1.8, 1.5, 1.4"}}, "sites_and_saddles_in_r²SCAN+rVV10": {"terrace site": {"nearest_neighbours_A": "3 Mg at 2.59", "distance_beyond_the_edge's_row_A": -3.58, "height_over_the_edge's_row_A": 1.73, "most_displaced_atom_of_the_slab": "Mg, by 0.11 Å", "adatom's_Hirshfeld_moment_muB": 2.05, "cell's_moment_muB": 2.02, "change_in_the_work_function_eV": -0.05, "atoms_around_the_adatom_A": "Co 0.00 0.00 0.00; Mg -1.65 1.31 -1.50; Mg 1.65 1.31 -1.50; Mg 0.00 -1.47 -2.13; Mg 0.00 3.84 -0.82; Mg -3.16 -1.41 -1.99; Mg 3.16 -1.41 -1.99"}, "saddle on the terrace": {"energy_over_the_terrace_site_eV": 0.01, "nearest_neighbours_A": "2 Mg at 2.54, 1 Mg at 2.74", "distance_beyond_the_edge's_row_A": -3.84, "height_over_the_edge's_row_A": 1.68, "most_displaced_atom_of_the_slab": "Mg, by 0.25 Å", "adatom's_Hirshfeld_moment_muB": 2.04, "cell's_moment_muB": 2.02, "change_in_the_work_function_eV": -0.05, "adatom's_rough_share_of_the_motion_along_the_path": 0.7, "atoms_around_the_adatom_A": "Co 0.00 0.00 0.00; Mg 0.52 -1.28 -2.13; Mg -1.27 1.67 -1.44; Mg 1.95 1.45 -1.25; Mg -2.61 -1.14 -1.78; Mg 0.41 4.15 -0.73"}, "saddle of the descent by a hop": {"energy_over_the_terrace_site_eV": 0.404, "nearest_neighbours_A": "2 Mg at 2.59", "distance_beyond_the_edge's_row_A": 1.08, "height_over_the_edge's_row_A": 1.65, "most_displaced_atom_of_the_slab": "Mg, by 0.08 Å", "adatom's_Hirshfeld_moment_muB": 2.18, "cell's_moment_muB": 2.17, "change_in_the_work_function_eV": -0.05, "adatom's_rough_share_of_the_motion_along_the_path": 0.9, "atoms_around_the_adatom_A": "Co 0.00 0.00 0.00; Mg -1.66 -0.70 -1.86; Mg 1.66 -0.70 -1.86; Mg 0.00 -3.34 -2.41; Mg 0.00 0.87 -4.05; Mg -1.59 3.51 -3.41; Mg 1.59 3.51 -3.42; Mg 4.77 -0.70 -1.86"}, "saddle of the descent by exchange": {"energy_over_the_terrace_site_eV": 0.019, "nearest_neighbours_A": "2 Mg at 2.53, 1 Mg at 2.85, 1 Mg at 3.00", "distance_beyond_the_edge's_row_A": -2.64, "height_over_the_edge's_row_A": 1.64, "most_displaced_atom_of_the_slab": "Mg, by 0.29 Å", "adatom's_Hirshfeld_moment_muB": 2.05, "cell's_moment_muB": 2.05, "change_in_the_work_function_eV": -0.03, "adatom's_rough_share_of_the_motion_along_the_path": 0.86, "atoms_around_the_adatom_A": "Co 0.00 0.00 0.00; Mg 1.77 0.32 -1.77; Mg -1.78 0.32 -1.77; Mg 0.00 2.71 -0.89; Mg 0.00 -2.24 -2.00; Mg 0.00 1.78 -3.93"}, "site at the step's foot": {"energy_over_the_terrace_site_eV": -0.846, "nearest_neighbours_A": "1 Mg at 2.54, 1 Mg at 2.76, 2 Mg at 2.78, 1 Mg at 2.79", "distance_beyond_the_edge's_row_A": 2.3, "height_over_the_edge's_row_A": -0.58, "most_displaced_atom_of_the_slab": "Mg, by 0.23 Å", "adatom's_Hirshfeld_moment_muB": 2.05, "cell's_moment_muB": 2.09, "change_in_the_work_function_eV": 0.02, "atoms_around_the_adatom_A": "Co 0.00 0.00 0.00; Mg -0.01 -0.91 -2.38; Mg 1.54 -2.30 0.06; Mg -1.57 -2.29 0.07; Mg 1.55 1.77 -1.47; Mg -1.58 1.77 -1.47; Mg 3.15 -0.83 -2.16; Mg -3.18 -0.83 -2.16"}, "saddle along the step's foot": {"energy_over_the_terrace_site_eV": -0.588, "nearest_neighbours_A": "1 Mg at 2.55, 1 Mg at 2.59, 2 Mg at 2.65", "distance_beyond_the_edge's_row_A": 2.14, "height_over_the_edge's_row_A": -0.71, "most_displaced_atom_of_the_slab": "Mg, by 0.32 Å", "adatom's_Hirshfeld_moment_muB": 1.96, "cell's_moment_muB": 1.89, "change_in_the_work_function_eV": 0.02, "adatom's_rough_share_of_the_motion_along_the_path": 0.67, "atoms_around_the_adatom_A": "Co 0.00 0.00 0.00; Mg 0.00 -2.53 0.34; Mg 0.00 2.08 -1.54; Mg 1.57 -0.72 -2.01; Mg -1.58 -0.72 -2.00; Mg 3.12 -2.19 0.23; Mg -3.12 -2.19 0.23; Mg 3.13 1.89 -1.26; Mg -3.13 1.89 -1.26"}, "rearranged structure": {"energy_over_the_terrace_site_eV": -1.244, "nearest_neighbours_A": "1 Mg at 2.51, 1 Mg at 2.57, 2 Mg at 2.80, 2 Mg at 2.81, 2 Mg at 2.88", "distance_beyond_the_edge's_row_A": -0.41, "height_over_the_edge's_row_A": -0.51, "most_displaced_atom_of_the_slab": "Mg, by 2.06 Å, with its neighbours 1 Co at 2.51, 1 Mg at 3.06, 2 Mg at 3.10 Å", "adatom's_Hirshfeld_moment_muB": 1.75, "cell's_moment_muB": 1.63, "change_in_the_work_function_eV": -0.07, "atoms_around_the_adatom_A": "Co 0.00 0.00 0.00; Mg 0.00 2.31 0.99; Mg 0.00 -0.92 -2.41; Mg -2.70 0.33 0.63; Mg 2.70 0.33 0.63; Mg -1.53 -2.36 0.00; Mg 1.53 -2.36 0.00; Mg -1.53 1.79 -1.66; Mg 1.53 1.79 -1.66; Mg -3.15 -0.87 -2.29; Mg 3.15 -0.87 -2.29"}}, "clean_surface": {"work_function_eV": {"r²SCAN+rVV10": 3.8, "PBEsol": 3.73, "RPBE": 3.61}}, "free_atom": {"moment_muB": {"r²SCAN+rVV10": 3.0, "PBEsol": 3.0, "RPBE": 3.0}}, "notes_on_the_results": {"doubts": ["The search in r²SCAN+rVV10 ended with a site or path that DFT hadn't converged and that might change a barrier.", "In r²SCAN+rVV10 the routes are those of an earlier round of the search. The last round's corrected potential lost one of them, or put its site or top at a point that DFT hadn't converged, within 0.1 eV.", "The search met a structure in which the atom has gone beneath the surface, or displaced or reacted with its atoms, and which is 0.40 eV lower in r²SCAN+rVV10, 0.85 eV lower in PBEsol and 0.62 eV lower in RPBE. So any barriers are those of a metastable adatom. In r²SCAN+rVV10 that structure is the exchange's end."]}, "run_times": ["r²SCAN+rVV10 relaxation of a bulk metal in the DFT code (2 atoms): 15 s on 8 vCPUs (AMD EPYC).", "r²SCAN+rVV10 relaxation of a clean slab (108 atoms): 522 s on 16 vCPUs (AMD EPYC).", "search for sites and paths on the learned potential PET-OMat-S v1.0.0 (109 atoms): 233 s on 8 vCPUs (Intel Xeon).", "r²SCAN+rVV10 single points that steer the search in the DFT code, 10 runs (109 atoms): 18 to 46 s each on one H100.", "search for sites and paths on the learned potential PET-OMat-S v1.0.0, corrected to the DFT points so far, 16 runs (109 atoms): 156 to 502 s each on 8 vCPUs (AMD EPYC, Intel Xeon).", "r²SCAN+rVV10 points that settle a minimum, and its search for lower states, in the DFT code, 6 runs (109 atoms): 47 to 94 s each on one H100.", "r²SCAN+rVV10 points that settle a saddle, and its search for lower states, in the DFT code, 8 runs (109 atoms): 90 to 978 s each on one H100.", "r²SCAN+rVV10 single point of a clean slab, with the search for lower states, in the DFT code (108 atoms): 28 s on one H100.", "r²SCAN+rVV10 states of a free atom in the DFT code (1 atoms): 152 s on 8 vCPUs (AMD EPYC).", "r²SCAN+rVV10 single points for the adatom's vibrations in the DFT code, 5 runs (109 atoms): 60 to 108 s each on one H100.", "PBEsol relaxation of a bulk metal in the DFT code (2 atoms): 7 s on 8 vCPUs (AMD EPYC).", "PBEsol relaxation of a clean slab, 2 runs (108 atoms): 67 to 362 s each on 16 vCPUs (AMD EPYC 9755, Intel Xeon Platinum 8488C).", "PBEsol single point of a clean slab, with the search for lower states, in the DFT code (108 atoms): 469 s on 16 vCPUs (AMD EPYC 9755).", "PBEsol states of a free atom in the DFT code (1 atoms): 26 s on 8 vCPUs (AMD EPYC).", "PBEsol points that settle a minimum, and its search for lower states, in the DFT code, 7 runs (109 atoms): 34 to 46 s each on one H100.", "PBEsol points that settle a saddle, and its search for lower states, in the DFT code, 5 runs (109 atoms): 34 to 92 s each on one H100.", "PBEsol single points that steer the search in the DFT code, 4 runs (109 atoms): 15 to 24 s each on one H100.", "RPBE relaxation of a bulk metal in the DFT code (2 atoms): 7 s on 8 vCPUs (AMD EPYC).", "RPBE relaxation of a clean slab, 2 runs (108 atoms): 47 to 486 s each on 16 vCPUs (AMD EPYC 9755, Intel Xeon Platinum 8488C).", "RPBE single point of a clean slab, with the search for lower states, in the DFT code (108 atoms): 495 s on 16 vCPUs (AMD EPYC 9755).", "RPBE states of a free atom in the DFT code (1 atoms): 30 s on 8 vCPUs (AMD EPYC).", "RPBE points that settle a minimum, and its search for lower states, in the DFT code, 6 runs (109 atoms): 38 to 50 s each on one H100.", "RPBE points that settle a saddle, and its search for lower states, in the DFT code, 7 runs (109 atoms): 39 to 260 s each on one H100.", "RPBE single points that steer the search in the DFT code, 5 runs (109 atoms): 17 to 35 s each on one H100."]}